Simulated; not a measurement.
{"material": "amorphous SiO₂/largely crystalline HfO₂ with an oxide layer of 50% Ge and 50% Li, at 3.6×10¹⁴ cations/cm²", "family": "thinner and thicker dipole layers between amorphous silica and largely crystalline hafnia", "design": {"dopant": "Li", "codopant": "Ge", "share": 50, "cations": 4}, "added_cations_1e14_per_cm2": {"Ge": 1.81, "Li": 1.81}, "method": "Learned potentials made this structure. NEP89 quenched the two films, and PET-MAD relaxed them, and then, with every mass set to 25 u, melted the middle of the stack at 5000 K, held it at 3200 K for 4.5 ps, cooled it to 1400 K in 9 ps and then to 100 K, and relaxed it. r²SCAN at 500 eV (PAW, Γ point, dipole correction) then relaxed it for up to 12 steps, towards 0.12 eV/Å. Atoms tagged 0 stayed where the potentials put them, and those tagged 2 moved as one body. The undoped stacks' and crystalline oxides' values were calculated beforehand in the DFT code, with the same PAW files. A threshold shift is the vacuum step of a blank, which is the same stack with a layer of HfO₂, less this stack's. The blank's layer has as many cations as this one. What HSE06 adds to the blank is taken from a blank with eight. No cell was tested for whether bonds still join the silica to the hafnia.", "check_against_measurements": "At this dose the method failed its check. With La, Al and Y, mean shifts from the blank were 0.165 V off, where predicting no shift gives 0.166, though the three came out in the measured order. From the stack with no layer, which wasn't the check's zero, they were 0.05 V off. The measured values were interpolated or scaled from other doses, and the other elements and quantities are unchecked at this one. No measured shift was compared for Ge. No measured shift was compared for Li.", "limits": "There is no silicon channel, gate metal or fixed charge, and the layer was put at the interface by hand. The potentials have no explicit long-range electrostatics. PET-MAD's energies favour large dipoles more than r²SCAN's do, so it probably exaggerates differences between layers. The slab's free faces can set its gap. The melt's height is fixed by an assumed volume for each oxide, which the added thickness mostly repeats.", "note": "This is one small glass. Its step scatters from glass to glass by 0.6 to 1.2 V, depending on the layer, so only the mean of many is a prediction. A state's shares are as the DFT code divides it among the atoms, and another division would give other shares.", "zero_of_the_shifts": "The blank only adds HfO₂ to HfO₂, which should shift nothing, yet its vacuum step lies 0.21 ± 0.05 V from that of the stack with no layer, for an unknown cause. So the zero of these shifts is unsure by about that much, and those from the blank were mostly more negative than the measured ones.", "threshold_shift_of_all_cells_V": {"mean": -0.476, "standard_error": 0.076, "cells": 126, "mean_from_the_stack_with_no_layer": -0.257}, "r2SCAN": {"vacuum_step_hafnia_less_silica_eV": -0.859, "slab_gap_eV": 4.257, "highest_filled_state_shares": {"Si": 0.0, "O": 0.94, "Hf": 0.04, "Li": 0.01, "Ge": 0.0}, "lowest_empty_state_shares": {"Si": 0.02, "O": 0.44, "Hf": 0.51, "Li": 0.01, "Ge": 0.02}, "threshold_shift_V": 0.17, "largest_force_left_eV_per_angstrom": 0.08, "dopants": {"Ge": {"effective_coordination_number": 4.37, "oxygen_bond_angstrom": 1.79, "share_of_its_oxygens_on_Si": 0.22, "share_of_its_oxygens_on_Hf": 0.89}, "Li": {"effective_coordination_number": 3.27, "oxygen_bond_angstrom": 1.978, "share_of_its_oxygens_on_Si": 0.29, "share_of_its_oxygens_on_Hf": 0.86}}, "Si_O_Si_bridges": 42, "oxygens_on_one_Si": 12, "O_O_bonds": 0}, "structure_from_the_learned_potentials": {"cell_angstrom": [10.5, 10.5, 27.0], "elements": "Si O O O O O O O O O Si O Si O O Si Si Si O O O O Si O O O O O Si O O Si O O O Si Si O O O O O O O O Si O Si O O Si Si Si O Si Si Si Si O O Si O O Si O O O Si O O Si O O O Hf Hf Hf O O Hf Hf O O O O Hf O O O Hf O O Hf O O O Hf O O Hf Hf Hf O Hf O O O O Hf O Hf O O O Hf Hf O O O O Hf O Hf O Hf O O O O Hf O O O O O O O Hf O O O O Hf Hf O O O Li Ge O Li O Ge", "tags": "101111111000101100001001001001001111110001001000101111111000110011000111211211111111222211121212121221211221222221112122212122121222112111211222111111111", "positions_angstrom": [[6.929, 4.291, 11.488], [1.604, 3.578, 8.47], [9.127, 1.676, 9.271], [2.844, 3.502, 10.708], [7.94, 3.09, 11.1], [8.058, 9.887, 9.875], [6.962, 0.036, 12.429], [5.936, 4.6, 10.214], [5.44, 9.812, 10.531], [5.848, 6.997, 8.833], [1.526, 3.075, 6.937], [8.261, 9.441, 5.206], [9.314, 2.384, 10.685], [1.726, 1.472, 6.872], [9.873, 7.084, 11.655], [0.812, 6.969, 10.92], [8.939, 3.014, 5.852], [4.393, 4.19, 6.879], [9.164, 0.213, 7.329], [5.529, 4.785, 5.821], [3.514, 1.114, 9.76], [5.599, 0.946, 6.035], [9.341, 0.075, 5.711], [0.615, 10.293, 13.305], [7.541, 5.536, 7.39], [2.897, 3.779, 6.274], [1.157, 3.329, 14.768], [0.413, 10.182, 5.45], [8.28, 0.438, 8.65], [1.849, 7.581, 11.988], [4.138, 5.215, 8.112], [7.196, 8.347, 5.838], [1.284, 5.52, 10.424], [7.359, 8.122, 11.545], [0.707, 10.176, 10.389], [0.639, 0.466, 11.817], [1.469, 9.185, 9.313], [3.511, 3.836, 15.916], [1.435, 9.415, 7.69], [3.192, 10.084, 5.801], [8.231, 4.339, 5.149], [0.087, 3.343, 10.61], [5.116, 2.912, 7.575], [6.744, 0.899, 8.364], [8.429, 6.754, 9.535], [7.1, 5.345, 5.831], [7.702, 2.66, 6.876], [7.386, 6.855, 8.334], [3.004, 9.076, 9.842], [7.171, 6.848, 5.15], [1.446, 3.99, 10.02], [4.957, 5.749, 9.489], [3.208, 1.979, 11.094], [6.31, 3.911, 12.949], [4.18, 10.149, 9.572], [8.362, 6.929, 11.141], [6.979, 9.625, 11.084], [1.708, 10.411, 6.433], [7.702, 8.119, 7.368], [9.097, 1.572, 5.06], [2.297, 4.485, 14.932], [2.941, 5.423, 13.772], [4.488, 10.1, 8.03], [6.295, 1.896, 7.173], [0.74, 7.779, 9.521], [1.871, 1.472, 11.837], [5.653, 8.899, 5.856], [4.717, 10.113, 6.421], [10.487, 3.394, 6.363], [4.469, 1.688, 12.02], [1.722, 10.205, 14.555], [4.154, 6.331, 10.767], [4.673, 5.95, 21.939], [9.724, 7.436, 16.427], [5.172, 9.368, 16.829], [6.112, 9.453, 20.413], [7.727, 4.202, 17.764], [8.858, 2.442, 17.708], [1.066, 6.02, 18.299], [7.889, 0.643, 17.817], [10.386, 9.385, 16.591], [6.615, 7.968, 16.31], [6.578, 3.784, 15.947], [6.467, 5.879, 18.213], [2.232, 5.952, 21.888], [0.862, 2.452, 20.407], [9.924, 9.452, 21.939], [4.997, 0.703, 20.121], [3.666, 5.909, 18.087], [3.592, 6.984, 12.558], [1.142, 9.473, 18.134], [10.246, 7.702, 20.125], [4.959, 0.208, 13.192], [4.998, 7.701, 20.126], [3.957, 7.832, 16.298], [10.248, 4.203, 20.123], [10.227, 2.429, 16.03], [2.232, 2.453, 21.881], [6.429, 0.594, 16.51], [8.778, 4.201, 21.516], [6.115, 2.452, 20.418], [5.113, 2.277, 16.599], [9.924, 5.952, 21.939], [2.706, 7.656, 17.795], [9.287, 0.509, 16.152], [4.997, 4.201, 20.125], [2.273, 0.7, 19.926], [9.509, 4.4, 16.311], [0.863, 5.953, 20.413], [2.232, 9.456, 21.886], [3.525, 4.2, 21.514], [7.482, 2.455, 21.895], [7.525, 4.198, 19.932], [6.405, 9.383, 18.403], [2.598, 4.285, 17.81], [7.785, 7.604, 17.836], [7.525, 0.707, 19.932], [3.66, 2.495, 18.083], [7.524, 7.702, 19.931], [4.672, 9.451, 21.937], [3.526, 0.7, 21.511], [9.69, 1.242, 11.81], [6.112, 5.951, 20.415], [6.34, 2.553, 18.254], [3.526, 7.7, 21.515], [7.482, 9.455, 21.886], [1.102, 2.521, 17.807], [2.275, 4.204, 19.927], [1.391, 8.793, 15.288], [8.777, 7.701, 21.515], [9.926, 2.451, 21.936], [10.246, 0.701, 20.121], [8.899, 9.358, 18.035], [8.937, 5.857, 18.172], [4.673, 2.449, 21.94], [5.643, 1.779, 14.467], [1.271, 0.684, 15.877], [2.503, 0.765, 17.762], [7.482, 5.953, 21.888], [3.968, 0.594, 16.406], [8.576, 2.453, 14.424], [2.275, 7.702, 19.931], [0.862, 9.452, 20.411], [8.778, 0.702, 21.516], [7.778, 5.612, 11.822], [1.58, 5.444, 16.126], [3.15, 0.097, 14.0], [5.175, 6.347, 16.826], [6.937, 3.022, 14.345], [4.583, 8.629, 13.003], [8.544, 0.834, 13.344], [3.644, 9.43, 18.248], [10.333, 5.839, 16.968]]}, "structure_after_r2SCAN": {"cell_angstrom": [10.5, 10.5, 27.0], "elements": "Si O O O O O O O O O Si O Si O O Si Si Si O O O O Si O O O O O Si O O Si O O O Si Si O O O O O O O O Si O Si O O Si Si Si O Si Si Si Si O O Si O O Si O O O Si O O Si O O O Hf Hf Hf O O Hf Hf O O O O Hf O O O Hf O O Hf O O O Hf O O Hf Hf Hf O Hf O O O O Hf O Hf O O O Hf Hf O O O O Hf O Hf O Hf O O O O Hf O O O O O O O Hf O O O O Hf Hf O O O Li Ge O Li O Ge", "tags": "101111111000101100001001001001001111110001001000101111111000110011000111211211111111222211121212121221211221222221112122212122121222112111211222111111111", "positions_angstrom": [[6.917, 4.264, 11.384], [1.604, 3.578, 8.47], [9.133, 1.664, 9.252], [2.793, 3.426, 10.713], [7.892, 3.026, 11.046], [8.028, 9.838, 9.822], [6.962, -0.068, 12.365], [5.973, 4.594, 10.097], [5.374, 9.772, 10.559], [5.848, 6.997, 8.833], [1.526, 3.075, 6.937], [8.261, 9.441, 5.206], [9.291, 2.352, 10.681], [1.726, 1.472, 6.872], [9.891, 7.075, 11.647], [0.841, 6.934, 10.932], [8.939, 3.014, 5.852], [4.393, 4.19, 6.879], [9.164, 0.213, 7.329], [5.529, 4.785, 5.821], [3.392, 1.049, 9.688], [5.599, 0.946, 6.035], [9.341, 0.075, 5.711], [0.482, 9.998, 13.078], [7.541, 5.536, 7.39], [2.897, 3.779, 6.274], [1.058, 2.97, 14.388], [0.413, 10.182, 5.45], [8.28, 0.438, 8.65], [1.903, 7.54, 11.982], [4.138, 5.215, 8.112], [7.196, 8.347, 5.838], [1.287, 5.476, 10.454], [7.337, 8.037, 11.466], [0.623, 10.126, 10.256], [0.553, 0.358, 11.701], [1.455, 9.117, 9.279], [3.398, 3.466, 15.532], [1.435, 9.415, 7.69], [3.192, 10.084, 5.801], [8.231, 4.339, 5.149], [0.045, 3.332, 10.609], [5.116, 2.912, 7.575], [6.744, 0.899, 8.364], [8.46, 6.72, 9.503], [7.1, 5.345, 5.831], [7.702, 2.66, 6.876], [7.386, 6.855, 8.334], [2.984, 9.013, 9.829], [7.171, 6.848, 5.15], [1.418, 3.955, 10.028], [4.96, 5.744, 9.461], [3.116, 1.888, 11.046], [6.192, 3.888, 12.785], [4.126, 10.114, 9.555], [8.391, 6.873, 11.112], [6.962, 9.541, 11.023], [1.708, 10.411, 6.433], [7.702, 8.119, 7.368], [9.097, 1.572, 5.06], [2.196, 4.124, 14.55], [2.873, 5.105, 13.456], [4.488, 10.1, 8.03], [6.295, 1.896, 7.173], [0.768, 7.697, 9.503], [1.772, 1.373, 11.77], [5.653, 8.899, 5.856], [4.717, 10.113, 6.421], [10.487, 3.394, 6.363], [4.402, 1.558, 11.905], [1.661, 9.854, 14.243], [4.162, 6.279, 10.752], [4.518, 5.558, 21.492], [9.638, 7.086, 15.973], [5.06, 8.93, 16.308], [5.957, 9.062, 19.965], [7.64, 3.856, 17.379], [8.725, 2.063, 17.287], [0.923, 5.638, 17.87], [7.718, 0.282, 17.35], [10.244, 9.034, 16.176], [6.529, 7.555, 15.84], [6.426, 3.567, 15.663], [6.336, 5.511, 17.795], [2.077, 5.56, 21.44], [0.707, 2.061, 19.96], [9.769, 9.06, 21.492], [4.842, 0.311, 19.674], [3.512, 5.526, 17.674], [3.609, 6.828, 12.572], [0.976, 9.106, 17.73], [10.091, 7.311, 19.677], [4.923, 0.019, 13.0], [4.844, 7.309, 19.678], [3.871, 7.338, 15.821], [10.093, 3.811, 19.676], [10.12, 2.089, 15.666], [2.077, 2.061, 21.433], [6.319, 0.166, 15.989], [8.623, 3.809, 21.069], [5.96, 2.06, 19.97], [4.974, 1.93, 16.218], [9.769, 5.56, 21.491], [2.555, 7.252, 17.286], [9.162, 0.165, 15.662], [4.843, 3.809, 19.677], [2.118, 0.308, 19.478], [9.411, 4.042, 15.93], [0.708, 5.561, 19.966], [2.077, 9.064, 21.438], [3.371, 3.808, 21.066], [7.328, 2.063, 21.448], [7.371, 3.806, 19.485], [6.233, 8.983, 17.927], [2.45, 3.905, 17.405], [7.642, 7.235, 17.399], [7.37, 0.316, 19.485], [3.518, 2.108, 17.684], [7.37, 7.31, 19.484], [4.518, 9.059, 21.489], [3.371, 0.308, 21.063], [9.632, 1.168, 11.76], [5.957, 5.559, 19.967], [6.235, 2.096, 17.822], [3.372, 7.309, 21.067], [7.327, 9.064, 21.438], [0.957, 2.162, 17.435], [2.121, 3.812, 19.479], [1.404, 8.435, 15.003], [8.622, 7.31, 21.068], [9.771, 2.059, 21.489], [10.091, 0.31, 19.674], [8.749, 9.008, 17.571], [8.817, 5.526, 17.743], [4.518, 2.058, 21.492], [5.538, 1.635, 14.173], [1.178, 0.328, 15.539], [2.403, 0.364, 17.35], [7.328, 5.561, 21.44], [3.869, 0.231, 15.971], [8.441, 2.256, 14.14], [2.12, 7.31, 19.483], [0.708, 9.06, 19.964], [8.623, 0.31, 21.068], [7.827, 5.531, 11.764], [1.463, 5.101, 15.71], [3.022, -0.205, 13.584], [5.059, 5.876, 16.389], [6.829, 2.864, 14.067], [4.703, 8.404, 13.064], [8.511, 0.532, 13.337], [3.499, 9.008, 17.713], [10.217, 5.496, 16.531]]}, "run_times": ["melt and quench of 2 cells with the learned potential PET-MAD, 64 runs (153 atoms): 1,897 to 5,195 s each on 4 vCPUs (AMD EPYC, Intel Xeon).", "r²SCAN relaxation, 127 runs (153 atoms): 91 to 842 s each on 16 vCPUs (AMD EPYC, Intel Xeon).", "HSE06 single point, 4 runs (153 atoms): 380 to 517 s each on 16 vCPUs (AMD EPYC)."]}